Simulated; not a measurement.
{"formula": "ScPtZn4", "space_group": "Pmma", "property": "electric field gradients and quadrupole couplings", "method": {"name": "r²SCAN", "program": "dft", "known_error": "These runs use's own PAW data, which differ from the ground state's."}, "notes": ["The gradients are for atoms at rest. Vzz is the tensor's principal value of largest size. A coupling is the size of eQVzz/h, for the isotope's tabulated quadrupole moment Q (Stone, IAEA, INDC(NDS)-0833, 2021). A site's number counts its element's sites in the structure's order.", "Spin–orbit coupling is left out, which can move the gradients at and beside Pt. In our tests it moved some heavy elements' by next to nothing, and Bi's in Bi₂Se₃ by over half.", "We haven't compared a gradient at Pt with measurement, so the known error doesn't cover it."], "caution": "Some of these results are doubtful; see the notes after them.", "values": {"sites": {"Sc": {"Vzz_1e21_V_per_m2": 3.32, "asymmetry": 0.67, "isotope": "45Sc", "quadrupole_coupling_size_MHz": 17.7, "highest_NQR_line_MHz": 3.61}, "Pt": {"Vzz_1e21_V_per_m2": -11.9, "asymmetry": 0.71, "Vzz_axis": "along a"}, "Zn1": {"Vzz_1e21_V_per_m2": -10.3, "asymmetry": 0.36, "isotope": "67Zn", "quadrupole_coupling_size_MHz": 30.5, "highest_NQR_line_MHz": 8.93}, "Zn2": {"Vzz_1e21_V_per_m2": 2.93, "asymmetry": 0.58, "isotope": "67Zn", "quadrupole_coupling_size_MHz": 8.63, "highest_NQR_line_MHz": 2.45}, "Zn3": {"Vzz_1e21_V_per_m2": 3.33, "asymmetry": 0.55, "isotope": "67Zn", "quadrupole_coupling_size_MHz": 9.83, "highest_NQR_line_MHz": 2.8}}}, "structure": {"cell": {"a": 7.885, "b": 3.714, "c": 6.72}, "sites": [["Sc", "2e", 0.25, 0, 0.3886], ["Pt", "2e", 0.25, 0, 0.7813], ["Zn", "2a", 0, 0, 0], ["Zn", "2f", 0.25, 0.5, 0.066], ["Zn", "4j", 0.0362, 0.5, 0.6861]], "relaxed_in": "r²SCAN", "starting_structure": "a guess, made by putting other elements into a known structure and scaling its cell"}, "ground_state": {"method": "r²SCAN", "program": "dft", "energy_above_hull_meV_per_atom": 84, "magnetic_order": "none"}, "notes_on_the_results": {"notes": ["By Löwdin's projections in the DFT code, Pt's d orbitals hold 9.32 electrons, and dxy + dx²−y² − (dxz + dyz)/2 − dz² is −0.01, with z along the axis of Vzz. These counts move charge from anions to cations, so they compare only between sites with like neighbours, and to about 0.03 electron. A positive imbalance makes Vzz more positive, but uneven p orbitals, which aren't counted, often outweigh it.", "The gradient at Pt is what is left of large parts that cancel.", "At Sc, Zn1, Zn2 and Zn3, a coarser mesh of k-points may change the gradient by up to a quarter, or by 0.04 × 10²¹ V/m² where it is small."]}, "run_times": {"this_property": ["r²SCAN single point with electric field gradients (12 atoms, 924 k-points): 44 s on 4 vCPUs (Intel Xeon).", "r²SCAN single point with electric field gradients on a coarser k-mesh as a check (12 atoms, 480 k-points): 71 s on 4 vCPUs (Intel Xeon).", "r²SCAN single point (12 atoms, 480 k-points): 17 s on 16 vCPUs (Intel Xeon).", "Together these used 12 vCPU-minutes."]}}